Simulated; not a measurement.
{"formula": "NbCoNiRh", "space_group": "Pmmm", "property": "orbital make-up of the electronic states", "method": {"name": "r²SCAN, with Löwdin's projections of the states", "program": "our DFT code", "known_error": "In our tests on 61 crystals, our DFT code and VASP agreed within 0.05 eV on a centre and 1 point on a share nine times in ten, but another choice of orbitals often changes a share by 10 to 60% of itself, and typically moves a centre by 0.1 eV, or by 0.3 for an early metal's d and 0.7 for a metal's p."}, "notes": ["Our DFT code projects the states on free atoms' orbitals, made orthogonal by Löwdin's method, and our own script averages over energy, so counts and shares are approximate.", "A shell's centre is the mean energy of the middle 80% of its filled states, over all its element's atoms, and its marks are the means around their 10% and 90% points. Its count includes its share of the bonds, so a formally empty shell has one too.", "Energies are from the Fermi level, and states are counted down to −12 eV, or −17 for Nb 4d. A shell may have gaps between its marks, so its centre is a mean and needn't be a level. Weight in a distant band can pull a mark far out, and the centre too.", "Densities of states are of both spins, and are converged to about 5%, except beside narrow peaks and in dips. Those at the Fermi level are averaged over about 0.1 eV, so beside a steep edge they take in its tail.", "The rest of the states lies in shells that aren't named, such as most elements' outer s, or in no orbital, as between the atoms. Most metals' empty p shells aren't projected on, so their neighbours' counts and shares take in part of that weight.", "The remaining notes are on the crystal's structure and ground state.", "r²SCAN puts the magnetic metals Cr, Fe and Co too low in energy beside many of their compounds, so one that has been made can seem unstable, most of all where that element is among its competing phases.", "r²SCAN can give a metal moments that are too large, or that the real one lacks, and can choose the wrong order."], "structure": {"cell": {"a": 3.669, "b": 3.73, "c": 3.77}, "sites": [["Nb", "1a", 0, 0, 0], ["Co", "1f", 0.5, 0.5, 0], ["Ni", "1g", 0, 0.5, 0.5], ["Rh", "1d", 0.5, 0, 0.5]], "relaxed_in": "r²SCAN", "starting_structure": "a calculated one from the Alexandria database"}, "values": {"filled_shells": {"Nb 4d": {"electrons_per_atom": 4.2, "centre_eV": -3.59, "lower_mark_eV": -5.6, "upper_mark_eV": -1.3}, "Co 3d": {"electrons_per_atom": 7.8, "centre_eV": -2.21, "lower_mark_eV": -4.3, "upper_mark_eV": -0.8}, "Ni 3d": {"electrons_per_atom": 8.8, "centre_eV": -2.36, "lower_mark_eV": -4.2, "upper_mark_eV": -1.1}, "Rh 4d": {"electrons_per_atom": 8.3, "centre_eV": -3.56, "lower_mark_eV": -5.4, "upper_mark_eV": -1.3}}, "states_at_the_fermi_level_per_eV_per_atom": 0.31, "mean_states_per_eV_per_atom_in_ranges_from_the_fermi_level": {"−1.5 to 0 eV": 1.03, "−0.3 to 0 eV": 0.31, "0 to 0.3 eV": 0.45, "0 to 1.5 eV": 1.03}, "shares_at_the_fermi_level_percent": {"Co 3d": 42, "Ni 3d": 19, "Rh 4d": 17, "Nb 4d": 12, "the rest": 9}, "states_at_the_fermi_level_per_eV_per_atom_of_its_element": {"Nb 4d": 0.15, "Co 3d": 0.53, "Ni 3d": 0.24, "Rh 4d": 0.21}}, "ground_state": {"method": "r²SCAN", "program": "our DFT code", "energy_above_hull_meV_per_atom": 19, "magnetic_order": "ferromagnetic"}, "notes_on_the_results": {"notes": ["Within 1.5 eV of the Fermi level the density of states, per eV and atom and averaged over about 0.1 eV, is highest (1.87) at −1.40 eV. Within 1.5 eV of the Fermi level it is lowest (0.30) at −0.10 eV."]}, "run_times": {"this_property": ["Our DFT code, r²SCAN single point with density of states (4 atoms, 10×10×10 k-mesh, 5,508-point k-mesh for the density of states, spin-polarised): 30 s on 16 vCPUs (AMD EPYC)."]}}